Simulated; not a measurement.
{"formula": "Y2Au5F21", "space_group": "P2/c", "property": "relaxed structure and formation energy", "method": {"name": "r²SCAN", "program": "our DFT code", "known_error": "On oxides and halides in our tests, it missed measured formation enthalpies by 0.07 eV per atom and volumes by 1% on average. Its competing phases and elements may have used any of our builds. Put on one zero, their energies agreed within 0.13 meV per atom in nine of ten, but about one magnetic run in fifty ended in another state."}, "notes": ["A learned potential took the relaxation's first steps, and DFT finished it. No distortion of lower symmetry was looked for, except any that an order of spins or orbitals brings, so the crystal may be unstable against one.", "The values with spin–orbit coupling rest on a further run, with no atom moved. All the others leave it out. In our tests on six compounds, our DFT code and VASP differed by 0.01 eV per atom on average in the coupling's effect on the formation energy.", "The hull is built from a list of measured and predicted phases of these elements, in the same method. Most of those were relaxed by a learned potential and then loosely by DFT, which in a few left the potential's cell as it was.", "In our tests the cohesive energies of 22 transition metals missed by 0.4 eV per atom on average, and a compound carries its elements' errors in proportion.", "A label such as Au1 counts that element's sites, in the structure's order.", "The formation energy is relative to hcp Y (ferromagnetic in r²SCAN, unlike the real metal; the moments lower that metal by about 40 meV per Y atom), fcc Au and F₂ molecules.", "Our list of phases has no other structure of this formula, so none was compared.", "In our tests on compounds of Rh, Ir, Pd, Pt or Au with oxygen or a halogen, the gap in r²SCAN was typically 30 to 50% narrower than HSE06's, which may itself be too wide.", "With spin–orbit coupling a gap in r²SCAN is usually too narrow, so it needn't be nearer the real one than the gap without."], "caution": "Some of these results are doubtful; see the notes after them.", "structure": {"cell": {"a": 9.006, "b": 7.952, "c": 14.763, "beta": 126.43}, "sites": [["Y", "4g", 0.3137, 0.3296, 0.4983], ["Au", "2e", 0, 0.9738, 0.25], ["Au", "4g", 0.1931, 0.4387, 0.7072], ["Au", "4g", 0.3728, 0.1736, 0.0976], ["F", "2b", 0.5, 0.5, 0], ["F", "4g", 0.0342, 0.46, 0.416], ["F", "4g", 0.101, 0.1983, 0.8619], ["F", "4g", 0.1028, 0.1422, 0.369], ["F", "4g", 0.1939, 0.2953, 0.6018], ["F", "4g", 0.1922, 0.4145, 0.311], ["F", "4g", 0.2437, 0.1636, 0.1628], ["F", "4g", 0.3608, 0.417, 0.1056], ["F", "4g", 0.3789, 0.0681, 0.5913], ["F", "4g", 0.4135, 0.3198, 0.8224], ["F", "4g", 0.4826, 0.1739, 0.4621]], "relaxed_in": "r²SCAN", "before_relaxation": {"source": "a measured one from the Crystallography Open Database", "space_group": "P2/c", "cell": {"a": 8.957, "b": 7.974, "c": 14.783, "beta": 126.47}, "sites": [["Y", "4g", 0.3136, 0.3297, 0.4981], ["Au", "2e", 0, 0.98, 0.25], ["Au", "4g", 0.1941, 0.4402, 0.7064], ["Au", "4g", 0.3706, 0.1683, 0.0955], ["F", "2b", 0.5, 0.5, 0], ["F", "4g", 0.039, 0.464, 0.414], ["F", "4g", 0.096, 0.192, 0.857], ["F", "4g", 0.103, 0.149, 0.367], ["F", "4g", 0.194, 0.304, 0.6], ["F", "4g", 0.195, 0.42, 0.311], ["F", "4g", 0.25, 0.154, 0.164], ["F", "4g", 0.357, 0.408, 0.102], ["F", "4g", 0.381, 0.072, 0.59], ["F", "4g", 0.416, 0.328, 0.821], ["F", "4g", 0.486, 0.176, 0.464]]}}, "values": {"formation_energy_eV_per_atom": -2.121, "energy_above_hull_meV_per_atom": 0, "cohesive_energy_eV_per_atom": 3.69, "band_gap_eV": 2.47, "gap_is_direct": true, "least_direct_gap_eV": 2.47, "density_g_per_cm3": 6.1, "volume_Å3_per_atom": 15.19, "magnetic_order": "none", "formation_energy_with_spin_orbit_eV_per_atom": -2.143, "band_gap_with_spin_orbit_eV": 2.33, "least_direct_gap_with_spin_orbit_eV": 2.36, "dimensions_of_bonding": 3, "is_polar": false, "nearest_neighbours_Å": {"Au–F": 1.9, "Y–F": 2.15}, "neighbours": {"Y": "9 F at 2.15 to 2.44 Å", "Au1, Au2 and Au3": "4 F at 1.90 to 1.96 Å [AuF₄ square, angles 86 to 96°]", "F1": "2 Y at 2.15 Å (180° apart)", "F2, F4, F5, F6, F8, F9, F10 and F11": "1 Au at 1.93 to 1.96 Å and 1 Y at 2.26 to 2.44 Å", "F3 and F7": "1 Au at 1.90 to 1.91 Å"}, "shortest_distances_of_other_pairs_Å": {"Au–Au": 3.64, "Y–Au": 3.93}, "lowest_mixture_of_other_formulas": [{"formula": "YAu3F12", "space_group": "R-3c", "share_of_atoms": 0.952, "formation_energy_eV_per_atom": -1.997, "structure_is_by_analogy": true}, {"formula": "YF3", "space_group": "Pnma", "share_of_atoms": 0.048, "formation_energy_eV_per_atom": -4.486, "structure_is_from": "the Materials Project"}], "energy_above_that_mixture_meV_per_atom": -6}, "measured": ["Measured at an unlisted temperature: a = 8.957 Å, b = 7.974 Å, c = 14.783 Å and β = 126.47° (Fitz and Müller, Zeitschrift für anorganische und allgemeine Chemie, 2002; COD 1510564). The relaxed volume is 0.2% larger. In the measured cell, the relaxed fractional coordinates put every atom within 0.09 Å of its measured place.", "Measured: volume 15.16 Å³/atom (diffraction)."], "notes_on_the_results": {"notes": ["Through its 9 F, Y shares corners with 1 Y and 8 Au. Through its 4 F, Au1 shares corners with 2 Y. Through its 4 F, Au2 shares corners with 4 Y. Through its 4 F, Au3 shares corners with 3 Y.", "The relaxed crystal is itself among the listed phases, one from the Materials Project, and the Materials Project or the COD lists a sample in its space group.", "No moments survive from a start with parallel spins.", "The band gap is direct, at Γ. The valence bands are as high at the zone-boundary point k = (0.5, 0, 0), to within 0.01 eV. Here k is in the reciprocal axes of the conventional cell.", "Its band edges weren't searched for again with spin–orbit coupling, so its gap with that may be too wide."]}, "run_times": {"relaxation_and_ground_state": ["The learned potential PET-MAD, first guess at the structure, which DFT may not use (56 atoms): 28 s on 4 vCPUs (AMD EPYC).", "Our DFT code, r²SCAN single point, 2 runs (56 atoms): 25 s (18 k-points, spin-polarised) and 26 s (48 k-points) on 16 vCPUs (AMD EPYC).", "Our DFT code, r²SCAN single point (56 atoms, 8 k-points): 31 s on 4 vCPUs (AMD EPYC).", "Our DFT code, r²SCAN relaxation (56 atoms, 18 k-points, 5 steps): 27 s on 16 vCPUs (AMD EPYC).", "Our DFT code, r²SCAN single point with band energies, 2 runs (56 atoms, 18 k-points): 31 s (bands at 21 k-points) and 50 s (bands at 59 k-points) on 16 vCPUs (AMD EPYC).", "Our DFT code, r²SCAN+SOC single point with band energies (56 atoms, 8 k-points, bands at 12 k-points): 60 s on 16 vCPUs (AMD EPYC).", "Together these used 62 vCPU-minutes."]}}